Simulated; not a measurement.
{"formula": "Sc3TiCu4", "space_group": "P4/mmm", "property": "electric field gradients and quadrupole couplings", "method": {"name": "r²SCAN", "program": "dft", "known_error": "In our tests on 74 crystals, none a known magnet or with a U, 83 quadrupole couplings lay typically 10% from the measured ones, but small ones can be far off, and in four salts with nearly degenerate d orbitals Fe's Mössbauer splittings were mostly 1.6 to 3 times too large."}, "notes": ["The gradients are those of the magnetic state, whose order, uneven filling of the orbitals or slight distortion can give a site a gradient or an asymmetry that the structure's symmetry forbids.", "The remaining notes are on the crystal's structure and ground state.", "r²SCAN can give a metal moments that are too large, or that the real one lacks, and can choose the wrong order."], "caution": "Some of these results are doubtful; see the notes after them.", "values": {"sites": null}, "structure": {"cell": {"a": 3.19, "c": 12.793}, "sites": [["Sc", "1a", 0, 0, 0], ["Sc", "2g", 0, 0, 0.2572], ["Ti", "1b", 0, 0, 0.5], ["Cu", "2h", 0.5, 0.5, 0.1273], ["Cu", "2h", 0.5, 0.5, 0.3896]], "relaxed_in": "r²SCAN", "starting_structure": "a calculated one from the Alexandria database"}, "ground_state": {"method": "r²SCAN", "program": "dft", "energy_above_hull_meV_per_atom": 29, "magnetic_order": "antiferromagnetic"}, "notes_on_the_results": {"notes": ["The gradients are for atoms at rest. Vzz is the tensor's principal value of largest size, in 10²¹ V/m², and η its asymmetry. C_Q is the size of eQVzz/h, for ⁶³Cu, which has spin 3/2 and Q = −220 mb (Stone, IAEA, INDC(NDS)-0833, 2021). A site's number counts its element's sites in the structure's order. None is given as a value, since a gradient at Cu didn't settle.", "The gradient at Cu1 didn't settle, since its Vzz of about −0.11 changes by 0.08 on a coarser mesh of k-points.", "The gradient at Cu2 didn't settle, since its Vzz of about −0.39 changes by 0.16 on a coarser mesh of k-points.", "Vzz at other sites: Sc1 −0.02, Sc2 −1.06, Ti +1.78. Vzz at Sc1 is unsure, since it changes much with the k-points.", "At another element's site that isn't called unsure, a coarser mesh of k-points may change the gradient by up to a quarter, or by 0.04 × 10²¹ V/m² where it is small."]}, "run_times": {"this_property": ["r²SCAN single point with electric field gradients, 2 runs (16 atoms, spin-polarised): 38 s (338 k-points) and 66 s (784 k-points) on 16 vCPUs (AMD EPYC)."]}}